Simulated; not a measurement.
{"formula": "K2InSi4O10(OH)", "space_group": "P2_1/m", "property": "refractive index and optical absorption", "method": {"name": "r²SCAN by independent particles, moved to HSE06's gap, without excitons, local fields, phonons or spin–orbit coupling", "program": "dft", "known_error": "In our tests on 54 crystals with direct gaps over 1.2 eV, it missed the refractive index measured below the gap by 3% on average, while Abbe numbers were about a quarter too high, and absorption near the edge was often only half the measured."}, "notes": ["The remaining notes are on the crystal's structure and ground state.", "The gap in r²SCAN is typically 20 to 30% too narrow, by our tests."], "values": {"refractive_index_at_long_wavelengths": 1.56, "electronic_permittivity": 2.44, "refractive_index_at_589_nm": 1.58, "birefringence_at_long_wavelengths": 0.007, "birefringence_at_589_nm": 0.007, "abbe_number": 71, "onset_of_direct_absorption_at_1_per_μm_eV": 6.45, "onset_above_band_gap_eV": 0.45, "onset_of_direct_absorption_at_10_per_μm_eV": 7.39, "direct_absorption_at_589_nm_per_μm": 0, "efficiency_of_an_ideal_solar_cell_0.5_μm_thick_by_direct_absorption_percent": 0.0}, "structure": {"cell": {"a": 11.415, "b": 8.401, "c": 11.668, "beta": 112.24}, "sites": [["K", "2e", 0.0244, 0.25, 0.0282], ["K", "2e", 0.4328, 0.25, 0.0632], ["K", "2e", 0.5314, 0.25, 0.4603], ["K", "2e", 0.9163, 0.25, 0.4155], ["In", "4f", 0.2878, 0.5058, 0.2148], ["H", "2e", 0.2642, 0.25, 0.299], ["H", "2e", 0.5761, 0.25, 0.74], ["Si", "4f", 0.008, 0.5696, 0.2533], ["Si", "4f", 0.2202, 0.0633, 0.4703], ["Si", "4f", 0.2505, 0.5631, 0.8998], ["Si", "4f", 0.3905, 0.0584, 0.7366], ["O", "2e", 0.0487, 0.25, 0.7571], ["O", "2e", 0.1763, 0.25, 0.4649], ["O", "2e", 0.2588, 0.25, 0.2143], ["O", "2e", 0.4093, 0.25, 0.7246], ["O", "2e", 0.6641, 0.25, 0.7489], ["O", "2e", 0.7069, 0.25, 0.0903], ["O", "4f", 0.0874, 0.5351, 0.4018], ["O", "4f", 0.0899, 0.5425, 0.1716], ["O", "4f", 0.1123, 0.5533, 0.7851], ["O", "4f", 0.2473, 0.0123, 0.0221], ["O", "4f", 0.2676, 0.0028, 0.6143], ["O", "4f", 0.3229, 0.0336, 0.4119], ["O", "4f", 0.3542, 0.0302, 0.8577], ["O", "4f", 0.4867, 0.0362, 0.2547]], "relaxed_in": "r²SCAN", "starting_structure": "a measured one from the Crystallography Open Database"}, "ground_state": {"method": "r²SCAN", "program": "dft", "energy_above_hull_meV_per_atom": 0, "magnetic_order": "none"}, "notes_on_the_results": {"notes": ["Every transition is moved up by 1.07 eV, which makes the least direct gap 6.05 eV, as in HSE06. The band gap in HSE06 is 6.00 eV, and without phonons nothing is absorbed between the two.", "The transition across r²SCAN's least direct gap, at Γ, is weak: its Kane energy 2|p|²/m is 0.01 eV, as a mean over polarisations. That is summed over the 2 transitions within about 0.03 eV of the lowest. The first transition at that point whose mean Kane energy is 1 eV or more lies 1.70 eV higher.", "Direct absorption that is under 1 per μm, but can still matter in a thick piece, begins at the least direct gap of 6.05 eV.", "Some polarisation reaches 1 per μm at 6.40 eV, and at 6.68 eV all of them do, a spread of 0.28 eV. The first polarisation lies at 33° from c and the last at 16° from a, 85° apart.", "Up to 13 eV, the mean ε₂, smoothed by 0.1 eV, has a peak of 2.3 at 11.5 eV.", "The onsets share the error of HSE06's gap. In our tests on crystals other than halides to which it gave 4 to 6 eV, HSE06 missed 14 measured band gaps by 0.4 eV on average, nearly always too narrow, and 28 edges of absorption by as much, either way."]}, "run_times": {"this_property": ["HSE06 single point with band energies (76 atoms, 9 k-points, bands at 7 k-points): 58 s on 32 vCPUs (AMD EPYC).", "r²SCAN single point with independent-particle optics (76 atoms, 24 k-points, 12-point k-mesh for the optics, 450 bands, k·p interpolation between the k-points): 75 s on 16 vCPUs (AMD EPYC).", "r²SCAN single point with independent-particle optics (76 atoms, 24 k-points, 1 k-point for the optics, 140 empty bands): 58 s on 16 vCPUs (AMD EPYC).", "Together these used 66 vCPU-minutes."]}}